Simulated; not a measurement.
{"formula": "Y3RhSi2", "space_group": "Pnma", "property": "Bader charges", "method": {"name": "r²SCAN, with Bader's analysis of the density", "program": "our DFT code", "known_error": "In our tests on over 100 crystals, our DFT code's and VASP's mean charges of an element differed by 0.01 e in the median, and by about 0.3 e at most, in perchlorates, where our DFT code's match a calculation with all the electrons."}, "notes": ["Sites are numbered by element in the order of the structure's list, and are given only where an element's atoms differ by 0.05 e or more.", "A Bader charge is not an oxidation state: in a salt it's usually smaller, and in an alloy it also counts how the atoms share the space.", "Our own script averages the atoms' charges, and gives any maximum of the density on a bond between two like atoms of a non-metal or metalloid to those atoms.", "Electrons between the atoms, as in an electride, count as an atom's unless the density has a maximum there."], "caution": "The crystal's structure or ground state is in some doubt; see the notes after the results.", "values": {"mean_charges_e": {"Y": 1.6, "Rh": -1.6, "Si": -1.61}, "charges_of_unlike_sites_e": {"Y1": 1.63, "Y2": 1.58, "Y3": 1.6, "Si1": -1.83, "Si2": -1.38}, "mean_basin_volumes_Å3": {"Y": 17.1, "Rh": 24.5, "Si": 30.0}}, "structure": {"cell": {"a": 11.533, "b": 4.158, "c": 11.314}, "sites": [["Y", "4c", 0.0569, 0.25, 0.1261], ["Y", "4c", 0.2166, 0.25, 0.8016], ["Y", "4c", 0.3808, 0.25, 0.0567], ["Rh", "4c", 0.1298, 0.25, 0.3671], ["Si", "4c", 0.3062, 0.25, 0.496], ["Si", "4c", 0.4816, 0.25, 0.8122]], "relaxed_in": "r²SCAN", "starting_structure": "a calculated one from the Alexandria database"}, "ground_state": {"method": "r²SCAN", "program": "our DFT code", "energy_above_hull_meV_per_atom": 16, "magnetic_order": "ferromagnetic", "kind_of_order_is_decided_in_this_method": false}, "notes_on_the_results": {"notes": ["The remaining notes are on the crystal's structure and ground state.", "The magnetic order is undecided, since a rougher run with opposed spins, which are slight within the atomic spheres, ended near or below parallel spins and wasn't followed up. DFT often gives a metal weak moments that the real one lacks, so this one's may not be real."]}, "run_times": {"this_property": ["Our DFT code, r²SCAN single point with Bader charges (24 atoms, 162 k-points, spin-polarised): 1.9 min on 16 vCPUs (AMD EPYC)."]}}